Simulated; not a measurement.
{"property": "capture of carriers at a defect's level", "host": "rhombohedral LaAlO₃", "formula": "LaAlO3", "space_group": "R-3c", "defect": "Ti on a site of Al", "symbol": "Ti_Al", "level": "(+1/0)", "series": ["Capture at the levels of Ti_Al in rhombohedral LaAlO₃", "Capture at the (+1/0) level of Ti_Al in rhombohedral LaAlO₃, alone and with a neighbouring defect", "Capture at the (+1/0) level of defects on a site of Al in rhombohedral LaAlO₃", "Capture at the (+1/0) level of Ti on a cation's site, in several hosts"], "method": "Every value is calculated by DFT, and not measured, in our plane-wave PAW DFT code. Each is under its method's name: the screened hybrid HSE06; DD-r²SCAN, which is r²SCAN with a share of 1/ε∞ = 0.226 of unscreened exact exchange; the middle-range hybrid HISS; or plain r²SCAN, whose gap is too narrow. The cell has 160 sites, on r²SCAN's lattice, with one mean-value k-point and smooth cutoffs centred on 510 eV (HSE06 and HISS) and 540 eV (DD-r²SCAN and r²SCAN). Each charge's start came from a search of many sites, shapes and spins in r²SCAN and HSE06. HSE06 relaxed those starts. To find two states that a downhill path joins, one charge's structure is then given the other charge and relaxed. Each method relaxed both states at those spins, and followed each along the line through the minima, with closed shells kept unpolarised. Lower electronic states were searched for at both minima's structures, and not at the other points. The points take a looser SCF tolerance than the default, which moved a test's energy by under 0.2 meV. Where the carrier leaves its orbital on the defect, the difference of the two curves is extended as a straight line. Levels have Kumagai and Oba's correction (Phys. Rev. B 89, 195205), and count from that method's own band edges. The ions beyond the cell are added, as a second vibration that a point charge displaces, to the relaxation energies, Huang–Rhys factors, light, barriers and cross-sections. Cross-sections follow Alkauskas, Yan and Van de Walle (Phys. Rev. B 90, 075202), on each method's anharmonic curves. All take HSE06's electron–phonon coupling with the bands within 26 meV of the edge, uncorrected for the cell's charge, and a point charge's Sommerfeld factor at HSE06's harmonic mean mass. That analysis is by our own code. There is no spin–orbit coupling, dispersion term, vibrational entropy or narrowing of the gap by vibrations.", "lab_check": {"result": "This kind missed most of the marks that were set before it was compared with measurements. Only its levels passed. The figures are HSE06's, mostly for Si, Ge and GaN, and no gate oxide or silicon nitride was checked.", "levels": "Passed in HSE06 and DD-r²SCAN, and missed in the other two. 55 of 57 were found, and missed by 0.13 eV on average (10% of the gap), and by up to 0.67. DD-r²SCAN's missed by 0.13, HISS's by 0.18 and r²SCAN's by 0.28. Differences within a host missed by 0.14 eV, which is 90% of their mean size, though those over 0.2 eV had the right sign in 93% of pairs. The only three in oxides (Ga₂O₃ and ZnO) were all about 0.4 eV too shallow (34 to 71% of their depth). HSE06's gaps of GaN and AlN are 8% too narrow, and the other hybrids' 5 to 16% too wide. Oxides' gaps may be further off.", "relaxation_energies": "Missed. 20 were too large by 0.17 eV on average (53% of the measured mean), as an offset and not a factor, and the other hybrids' were larger still. In GaN about 0.07 eV of that comes from how the measured ones are defined. Changes within a host were good to 28%, and those over 0.1 eV had the right sign in 96% of pairs. Ten phonon energies were 37% too low, largely as they leave out the ions beyond the cell.", "light": "Missed. All 16 energies were too low, by 0.45 eV on average (17%; DD-r²SCAN's missed by 12% and HISS's by 11%) and by up to 1.3 in ZnO, though changes over 0.2 eV within a host all had the right sign. Ten widths in GaN were within 11% on average, but their order was unreliable.", "cross_sections": "Missed badly. 30 of 44 got a value. The 16 that release under three times their relaxation energy were off by a median factor of 10, and by up to 10⁵. The other 14 were off by a median factor of about 6,000, and by up to 10¹⁰ or more, nearly all too low, as were all 7 at attractive centres.", "barriers": "Missed. The cross-sections' own had a value for only 11, which missed by 0.02 eV on average, or as much as their size. Of the 16 classical barriers on the curves, 8 were under 0.1 eV, and the rest were 0.12 to 2.3 eV. So a high barrier or a small cross-section here doesn't show that the real capture is slow."}, "known_error": "A random sample, of 69 levels of 25 defects, was repeated in HSE06 in a cell about twice as large, at one k-point. In gaps over 2 eV the levels moved by 0.3% of the gap on average, the relaxation energies by 1.5% of their mean and the barriers by 5% of theirs. In narrower gaps those were 1.3%, 7% and 27%, the last mostly in a few cases. Cross-sections typically moved under twofold, but at worst by over 10⁵ (in Ge). By the later, fuller set of those repeats, about one in nine distances between the minima, and one in seven Huang–Rhys factors, moved by 10% or more. Searching 26 crossings in all coordinates changed their barriers by about 20% of their mean, and lowered 5 by over 0.1 eV. In a small cell, VASP's HSE06 repeated 172 sums of the two relaxation energies to 0.3% of their mean in the wider gaps, and to 0.5% in the narrower. In one more it ended in another electronic state, and was 55% higher. A barrier that rests on an extended curve is rough. Searching 47 defects again, with three times the random moves, found a state that was over 0.1 eV lower at 5 of their 154 stable charges (3%), all in oxides.", "definitions": "Q is the mass-weighted distance along the straight line from the higher charge's minimum (x = 0) to the lower's (x = 1). A charge's relaxation energy is its energy at the other's structure above its own minimum. Its phonon energy is from the cell's curvature along Q about that minimum, and its Huang–Rhys factor counts the phonons in its relaxation. A barrier on the curves is the least classical energy at which the two states meet, with the carrier at its band's edge. Tunnelling or a crossing off the line can make a real activation energy far lower, and a repulsive centre's field adds to it. Marcus's is (released − λ)²/4λ, for the mean relaxation energy λ, where the two are within twofold. A capture is inverted if it releases more than the final charge's relaxation energy. Light's energies are vertical ones, between the level and that band's edge. They're given where they lie in the gap and both charges keep the carrier on the defect, and don't show that it glows. A width is at half height, for a Gaussian. It takes one vibration along the line for all those in the cell, and so is narrower than they would give wherever soft and stiff ones both take part. A cross-section is for direct capture by many phonons alone, into one final structure, and is the coefficient over √(3kT/m), with the density-of-states mass. It leaves out capture through excited or hydrogen-like states, other vibrations, Auger capture and light, so a real one can be far larger. The carrier is taken to be in its band, though many oxides trap holes by themselves. A host's atom between the sites, with an empty site beside it, has sometimes just swung aside by about 1 Å, with its bonds whole. A small v is a vacancy.", "band_gap_eV": {"HSE06": 5.47, "DD-r²SCAN": 6.24, "HISS": 6.16, "r²SCAN": 4.39}, "level_above_valence_band_eV": {"HSE06": 4.04, "DD-r²SCAN": 4.4, "HISS": 4.27, "r²SCAN": 3.53}, "distance_between_the_minima_u½Å": {"HSE06": 1.9, "DD-r²SCAN": 1.82, "HISS": 1.83, "r²SCAN": 1.77}, "longest_move_of_an_atom_Å": {"HSE06": 0.1, "DD-r²SCAN": 0.1, "HISS": 0.1, "r²SCAN": 0.08}, "part_of_each_relaxation_energy_from_ions_beyond_the_cell_eV": 0.33, "states": [{"charge": 1, "net_spin_μB": 0, "structure_in_HSE06": "One Ti lies on a 6-fold site of Al, with 6 O at 1.93 Å.", "relaxation_energy_eV": {"HSE06": 1.04, "DD-r²SCAN": 1.08, "HISS": 1.14, "r²SCAN": 0.92}, "phonon_energy_meV": {"HSE06": 41, "DD-r²SCAN": 44, "HISS": 46, "r²SCAN": 40}, "Huang_Rhys_factor": {"HSE06": 22.0, "DD-r²SCAN": 21.0, "HISS": 22.0, "r²SCAN": 19.0}}, {"charge": 0, "net_spin_μB": 1, "structure_in_HSE06": "One Ti lies on a 6-fold site of Al, with 6 O at 1.96 to 2.01 Å.", "relaxation_energy_eV": {"HSE06": 1.03, "DD-r²SCAN": 1.08, "HISS": 1.14, "r²SCAN": 0.86}, "phonon_energy_meV": {"HSE06": 41, "DD-r²SCAN": 44, "HISS": 45, "r²SCAN": 39}, "Huang_Rhys_factor": {"HSE06": 22.0, "DD-r²SCAN": 21.0, "HISS": 22.0, "r²SCAN": 18.0}}], "electron_capture": {"reaction": "Ti_Al(+1) + e⁻ → Ti_Al(0)", "centre": "attractive", "energy_released_eV": {"HSE06": 1.43, "DD-r²SCAN": 1.85, "HISS": 1.89, "r²SCAN": 0.86}, "barrier_rests_on_an_extended_curve_in": "HSE06, DD-r²SCAN and HISS", "barrier_on_the_curves_eV": {"HSE06": 0.04, "r²SCAN": 0.0}, "Marcus's_barrier_eV": {"HSE06": 0.04, "DD-r²SCAN": 0.14, "HISS": 0.12, "r²SCAN": 0.0}, "emitted_light_eV": {"HSE06": 0.4, "DD-r²SCAN": 0.77, "HISS": 0.75}, "its_width_at_0_K_eV": {"DD-r²SCAN": 0.56, "HISS": 0.58}, "absorbed_light_that_frees_the_carrier_eV": {"HSE06": 2.47, "DD-r²SCAN": 2.93, "HISS": 3.03, "r²SCAN": 1.78}, "doubts_on_the_cross_section": "With the coupling at Ti_Al(+1) instead, HSE06 gives 5.6e-18 cm². An attractive centre often captures much faster through its hydrogen-like states.", "direct_multiphonon_cross_section_at_300_K_cm²": {"HSE06": 1.3e-16, "DD-r²SCAN": 1.1e-17, "HISS": 1.5e-17, "r²SCAN": 3e-16}, "its_range_among_the_hybrids_in_decades": 1.1, "in_HSE06": {"coupling_eV_per_u½Å": 0.0033, "coupling_taken_at": "Ti_Al(0)", "Sommerfeld_factor_at_300_K": 4.6, "coefficient_at_300_K_cm³_per_s": 2e-09, "cross_section_cm²": {"150 K": 2.1e-16, "450 K": 1e-16}, "its_activation_energy_near_300_K_eV": -0.02}}, "hole_capture": {"reaction": "Ti_Al(0) + h⁺ → Ti_Al(+1)", "centre": "neutral", "energy_released_eV": {"HSE06": 4.04, "DD-r²SCAN": 4.4, "HISS": 4.27, "r²SCAN": 3.53}, "barrier_on_the_curves_eV": {"DD-r²SCAN": "over 2.5"}, "Marcus's_barrier_eV": {"HSE06": 2.16, "DD-r²SCAN": "over 2.5", "HISS": 2.14, "r²SCAN": 1.97}, "emitted_light_eV": {"HSE06": 2.99, "DD-r²SCAN": 3.31, "HISS": 3.13, "r²SCAN": 2.61}, "its_width_at_0_K_eV": {"HSE06": 0.55, "DD-r²SCAN": 0.57, "HISS": 0.58, "r²SCAN": 0.52}, "absorbed_light_that_frees_the_carrier_eV": {"HSE06": 5.07, "DD-r²SCAN": 5.48, "HISS": 5.41, "r²SCAN": 4.39}, "doubts_on_the_cross_section": "In HSE06 the capture releases over three times its relaxation energy, where one vibration gives far too little, and other routes usually take over. The coupling is that of one of several orbitals of nearly the same energy, so the carrier's own may differ.", "direct_multiphonon_cross_section_at_300_K_cm²": {"HSE06": "under 1e-24", "DD-r²SCAN": "under 1e-24", "HISS": "under 1e-24", "r²SCAN": "under 1e-24"}, "in_HSE06": {"coupling_eV_per_u½Å": 0.0079, "coupling_taken_at": "Ti_Al(+1)", "Sommerfeld_factor_at_300_K": 1.0}}, "agreement_between_methods": {"the_level_lies": {"in the gap's upper half": "HSE06, DD-r²SCAN, HISS and r²SCAN"}, "the_lower_barrier_on_the_curves_is": {"the electron's": "HSE06, DD-r²SCAN, HISS and r²SCAN"}, "the_electron's_capture_is": {"inverted": "HSE06, DD-r²SCAN, HISS and r²SCAN"}, "the_hole's_capture_is": {"inverted": "HSE06, DD-r²SCAN, HISS and r²SCAN"}, "range_of_λ_among_the_hybrids_as_percent_of_its_mean": 9}, "atoms_in_HSE06": {"orbital_that_takes_the_carrier": "By Löwdin's projections at x = 0.5 and one k-point, which can make like atoms differ, it has 78% on Ti1 (mostly d), and 1% on the half of the atoms that is furthest from the defect.", "bonds_and_near_distances_that_change_most_Å_from_+1_to_0": ["O1–Ti1 1.928 → 2.010", "O4–Ti1 1.929 → 2.010", "O2–Ti1 1.928 → 2.009", "La2–O5 2.740 → 2.659", "O5–Ti1 1.929 → 2.009", "La1–O2 2.740 → 2.659"], "columns": "atom | place at x = 0, in Å from the defect's middle | move to x = 1, in Å | moments at x = 0 and 1, in μB | Bader charges likewise", "nearest_atoms": ["Ti1 | 0.00 0.00 0.00 | 0.00 0.00 0.00 | 0.00 0.79 | 2.40 2.04", "O1 | -0.22 -1.57 -1.10 | -0.04 -0.05 -0.07 | 0.00 0.03 | -1.46 -1.51", "O2 | -1.25 0.97 -1.11 | -0.06 0.08 0.00 | 0.00 0.03 | -1.46 -1.51", "O3 | -1.47 -0.59 1.10 | -0.03 -0.02 0.00 | 0.00 0.00 | -1.46 -1.50", "O4 | 0.22 1.57 1.10 | 0.04 0.05 0.07 | 0.00 0.03 | -1.46 -1.51", "O5 | 1.25 -0.97 1.11 | 0.06 -0.08 0.00 | 0.00 0.03 | -1.46 -1.51", "O6 | 1.47 0.59 -1.10 | 0.03 0.02 0.00 | 0.00 0.00 | -1.46 -1.50", "La1 | -2.73 1.59 1.11 | 0.02 -0.01 -0.02 | 0.00 0.01 | 2.20 2.19", "La2 | 2.73 -1.58 -1.11 | -0.02 0.01 0.02 | 0.00 0.01 | 2.20 2.19"]}, "curves_in_HSE06": {"columns": "x | Q in u½Å | the cell's energy in eV above its own minimum, of Ti_Al(+1) | of Ti_Al(0). Brackets mark a point that the curve leaves out, as one charge's electrons are changing their state there or before it, and a dash one that wasn't obtained.", "points": ["-1.82 | -3.47 | 2.609 | –", "-1.35 | -2.57 | 1.407 | –", "-0.89 | -1.70 | 0.606 | –", "-0.44 | -0.83 | 0.143 | (1.423)", "0.00 | 0.00 | 0.000 | 0.707", "0.25 | 0.48 | 0.046 | 0.400", "0.50 | 0.95 | 0.182 | 0.178", "0.75 | 1.43 | 0.406 | 0.044", "1.00 | 1.90 | 0.717 | 0.000", "1.44 | 2.74 | 1.477 | 0.139", "1.92 | 3.65 | 2.585 | 0.599", "2.41 | 4.58 | 4.022 | 1.399", "2.93 | 5.56 | 5.854 | 2.599"]}, "host_crystal": {"primitive_cell_Å": ["-2.6844 1.5498 4.3704", "-2.6844 -1.5498 -4.3704", "0.0000 -3.0997 4.3704"], "supercell_matrix": [[-1, 1, -1], [-1, 1, 3], [3, 1, -1]], "nearest_image_Å": 13.1, "means_over_directions_in_r²SCAN": {"optical_permittivity": 4.42, "static_permittivity": 27.1, "mean_longitudinal_optical_phonon_meV": 78}, "masses_of_one_band_and_valley_in_HSE06": {"electron": {"density_of_states": 0.57, "harmonic_mean": 0.56}, "hole": {"density_of_states": 2.6, "harmonic_mean": 1.6}}}, "run_times": ["HSE06 relaxation and search for lower electronic states in our DFT code, 3 runs (160 atoms): 21 to 69 s each on one H100.", "HSE06 in our DFT code: both charges' relaxations, the points of both curves, and the searches for lower electronic states (160 atoms): 278 s on one H100.", "HSE06 relaxation of the perfect supercell, and band edges in the primitive cell, in our DFT code (160 atoms): 13 s on one H100.", "HSE06 electron–phonon couplings with the band edges in our DFT code (160 atoms): 186 s on one H100.", "DD-r²SCAN in our DFT code: both charges' relaxations, the points of both curves, and the searches for lower electronic states (160 atoms): 426 s on one H100.", "DD-r²SCAN relaxation of the perfect supercell, and band edges in the primitive cell, in our DFT code (160 atoms): 14 s on one H100.", "HISS in our DFT code: both charges' relaxations, the points of both curves, and the searches for lower electronic states (160 atoms): 349 s on one H100.", "HISS relaxation of the perfect supercell, and band edges in the primitive cell, in our DFT code (160 atoms): 25 s on one H100.", "r²SCAN in our DFT code: both charges' relaxations, the points of both curves, and the searches for lower electronic states (160 atoms): 1,597 s on 32 vCPUs (AMD EPYC 9755).", "r²SCAN relaxation of the perfect supercell, and band edges in the primitive cell, in our DFT code (160 atoms): 40 s on 32 vCPUs (Intel Xeon)."]}